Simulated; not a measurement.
{"formula": "WO2", "space_group": "P2_1/c", "property": "relaxed structure and ground state", "method": {"name": "r²SCAN+D4", "program": "dft", "in_general": "The crystal is relaxed with density functional theory in a plane-wave PAW code, using r²SCAN+D4, with spin. That is r²SCAN, a meta-GGA functional, with the D4 correction for dispersion forces. DFT starts from a learned potential's guess (PET-MAD or PET-OMat) where that lies near the starting structure, and from the starting structure too where the guess goes far. A few collinear magnetic orders are tried wherever a moment survives, and the relaxation keeps the starting symmetry unless such an order lowers it. All this is at 0 K, for perfectly ordered crystals, without zero-point energy, spin–orbit coupling or a Hubbard U. D4 adds an attraction between pairs of atoms, whose strength goes by their elements, their numbers of neighbours and their estimated charges, and a term for triples. For many elements the pairs' strength can change abruptly with the number of neighbours, which put steps of up to 40 meV per atom in the energies of their measured crystals as we scaled the cells. Such steps turned up with Be, Na, Mg, K, Ca, Cr, Mn, Fe, Co, Ni, Rb, Sr, Tc, Ru, Pd, In, Sn, Cs, Ba, Eu, Re, Os, Tl and Pb, though seldom with some of them. Smaller ones, of up to about 7 meV per atom, also turned up with some of the other elements, most often Mo and W."}, "structure": {"cell": {"a": 5.552, "b": 4.904, "c": 5.662, "beta": 120.77}, "sites": [["W", "4e", 0.229, 0.0071, 0.2143], ["O", "4e", 0.1142, 0.7202, 0.378], ["O", "4e", 0.3899, 0.1982, 0.5927]], "relaxed_in": "r²SCAN+D4", "starting_structure": "a guess that was made from an entry of the Crystallography Open Database, and that a learned potential may have relaxed", "before_relaxation": {"space_group": "P2_1/c", "cell": {"a": 5.564, "b": 4.899, "c": 5.664, "beta": 120.44}, "sites": [["W", "4e", 0.2309, 0.0088, 0.2162], ["O", "4e", 0.1138, 0.7212, 0.3793], ["O", "4e", 0.3901, 0.1981, 0.5916]]}}, "values": {"volume_Å3_per_atom": 11.04, "density_g_per_cm3": 10.82, "formation_energy_eV_per_atom": -2.123, "band_gap_eV": 0.0, "magnetic_order": "none"}, "notes_on_the_results": {"notes": ["Relaxed WO₂: space group P2_1/c, 12 atoms in the primitive cell, 11.04 Å³ per atom, 10.82 g/cm³", "Neighbours: W has 6 O at 1.96 to 2.08 Å and 1 W at 2.46 Å [WO₆ octahedron, angles 83 to 104°]. O1 has 3 W (1 at 1.96, 1 at 1.99 and 1 at 2.01 Å). O2 has 3 W (1 at 2.00 and 2 at 2.08 Å).", "Formation energy: −2.123 eV per atom, from bcc W (space group Im-3m) and O₂ molecules.", "Magnetism: no moments. No lower state came from starting with parallel or opposed spins.", "Band gap (r²SCAN+D4): none, so it is a metal. Its electrons could fill whole bands, but these overlap the next by at least 0.72 eV. The density of states at the Fermi level, averaged over about 0.1 eV, is 0.13 per eV per atom."]}, "run_times": {"this_calculation": ["The learned potential PET-MAD, first guess at the structure, which DFT may not use (12 atoms): 10 s on 4 vCPUs (Intel Xeon).", "r²SCAN+D4 single point, 8 runs (12 atoms): from 4 s (120 k-points, light settings) to 21 s (120 k-points, spin-polarised, light settings) on 4 vCPUs, summing to 74 s.", "r²SCAN+D4 single point, 4 runs: from 4 s (12 atoms, 120 k-points, spin-polarised, light settings) to 16 s (12 atoms, 672 k-points) on 16 vCPUs, summing to 36 s.", "r²SCAN+D4 relaxation (12 atoms, 288 k-points, 7 steps): 13 s on 16 vCPUs (Intel Xeon).", "r²SCAN+D4 single point with band energies (12 atoms, 320 k-points, bands at 442 k-points): 11 s on 16 vCPUs (AMD EPYC).", "Together these used 22 vCPU-minutes."]}}